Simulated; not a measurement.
{"formula": "La2OSe2", "space_group": "Pnma", "property": "Bader charges", "method": {"name": "r²SCAN+rVV10, with Bader's analysis of the density", "program": "our DFT code", "known_error": "In our tests on over 100 crystals, our DFT code's and VASP's mean charges of an element differed by 0.01 e in the median, and by about 0.3 e at most, in perchlorates, where our DFT code's match a calculation with all the electrons."}, "notes": ["Sites are numbered by element in the order of the structure's list, and are given only where an element's atoms differ by 0.05 e or more.", "A Bader charge is not an oxidation state: in a salt it's usually smaller, and in an alloy it also counts how the atoms share the space.", "Our own script averages the atoms' charges, and gives any maximum of the density on a bond between two like atoms of a non-metal or metalloid to those atoms.", "The remaining notes are on the crystal's structure and ground state.", "The gap in r²SCAN+rVV10 is typically 20 to 30% too narrow, by our tests."], "caution": "The crystal's structure or ground state is in some doubt; see the notes after the results.", "structure": {"cell": {"a": 16.381, "b": 4.173, "c": 7.355}, "sites": [["La", "4c", 0.0367, 0.25, 0.2003], ["La", "4c", 0.1686, 0.25, 0.7588], ["O", "4c", 0.0329, 0.25, 0.8697], ["Se", "4c", 0.3265, 0.25, 0.5463], ["Se", "4c", 0.3953, 0.25, 0.008]], "relaxed_in": "r²SCAN+rVV10", "starting_structure": "a calculated one from the Alexandria database"}, "values": {"mean_charges_e": {"La": 1.95, "O": -1.35, "Se": -1.28}, "charges_of_unlike_sites_e": {"La1": 2.02, "La2": 1.89}, "mean_basin_volumes_Å3": {"La": 20.9, "O": 13.5, "Se": 35.2}}, "ground_state": {"method": "r²SCAN+rVV10", "program": "our DFT code", "energy_above_hull_meV_per_atom": 5, "magnetic_order": "none"}, "notes_on_the_results": {"notes": ["The remaining notes are on the crystal's structure and ground state.", "Another structure of this formula, one from the Materials Project in space group P2_1/c, lies 5 meV per atom below the crystal."]}, "run_times": {"this_property": ["Our DFT code, r²SCAN+rVV10 single point with Bader charges (20 atoms, 80 k-points): 22 s on 16 vCPUs (AMD EPYC)."]}}